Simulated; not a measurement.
{"series": "Loss of NEt2 from M(NEt2)(OMe)3 as a radical, in the gas", "what_changes": "the central atom, M", "about": "These values are gathered from the members' own records, and the series may have further members that aren't given here. A pair of members is compared in the methods that have both. The methods disagree on it if two put it in opposite orders, each by more than any stated margin, and it's otherwise too close to tell if one is within that margin. Signs are counted likewise. A percentage is null where the mean size is within the margin. Agreement between methods doesn't show that they're right.", "quantities": [{"quantity": "the reaction's enthalpy at 298 K, in kJ/mol", "methods_and_checks": [{"for": ["Ti(NEt2)(OMe)3", "Zr(NEt2)(OMe)3", "Hf(NEt2)(OMe)3"], "about": "Single points, in Gaussian bases, on PBE0-D3(BJ) structures, with shared vibrational and spin–orbit terms. CCSD(T) is in a triple-zeta basis, with MP2's correction to quadruple zeta. A member may never have been made. The check that follows covers only the members that are marked as within it. On 30 measured transition metals' bond enthalpies (nearly all to F, Cl or methyl, and none of them to Zr or Hf), ωB97M-V is off by a mean of 18 kJ/mol (4.8%), and passes the marks that were set beforehand."}, {"for": ["Si(NEt2)(OMe)3"], "about": "Single points, in Gaussian bases, on PBE0-D3(BJ) structures, with shared vibrational and spin–orbit terms. CCSD(T) is in a triple-zeta basis, with MP2's correction to quadruple zeta. A member may never have been made. The check that follows covers only the members that are marked as within it. On 36 measured main-group bond enthalpies (nearly all to H, halogens or alkyls, and none of them to Ga or In), ωB97M-V is off by a mean of 10 kJ/mol (3.1%), and passes the marks that were set beforehand."}], "members": [{"member": "Ti(NEt2)(OMe)3", "note": "ωB97M-V's reaction energy is 30 kJ/mol below CCSD(T)'s 315 (both electronic), so the main value is unsure.", "ωB97M-V": 273.5, "PBE0-D3(BJ)": 276.9, "r²SCAN-D4": 290.3, "ωB97M(2)": 295.3, "CCSD(T)": 303.9}, {"member": "Zr(NEt2)(OMe)3", "ωB97M-V": 351.5, "PBE0-D3(BJ)": 337.9, "r²SCAN-D4": 327.9, "ωB97M(2)": 354.5, "CCSD(T)": 359.0}, {"member": "Hf(NEt2)(OMe)3", "ωB97M-V": 372.2, "PBE0-D3(BJ)": 354.3, "r²SCAN-D4": 344.1, "ωB97M(2)": 375.9, "CCSD(T)": 378.4}, {"member": "Si(NEt2)(OMe)3", "ωB97M-V": 431.6, "PBE0-D3(BJ)": 401.8, "r²SCAN-D4": 385.1, "ωB97M(2)": 429.6, "CCSD(T)": 430.2}], "agreement": {"margin": 4.0, "all methods": {"on_each_member's_sign": {"agree": 4, "disagree": 0}, "on_each_pair's_order": {"agree": 6, "disagree": 0}}, "PBE0-D3(BJ) against ωB97M-V": {"on_each_member's_sign": {"agree": 4, "disagree": 0}, "on_each_pair's_order": {"agree": 6, "disagree": 0}, "mean_difference": -14.5, "mean_absolute_difference_as_percent_of_the_mean_size": 4.5, "mean_absolute_difference_in_changes_between_members_as_percent_of_their_mean_size": 21.0}, "r²SCAN-D4 against ωB97M-V": {"on_each_member's_sign": {"agree": 4, "disagree": 0}, "on_each_pair's_order": {"agree": 6, "disagree": 0}, "mean_difference": -20.3, "mean_absolute_difference_as_percent_of_the_mean_size": 8.0, "mean_absolute_difference_in_changes_between_members_as_percent_of_their_mean_size": 39.3}, "ωB97M(2) against ωB97M-V": {"on_each_member's_sign": {"agree": 4, "disagree": 0}, "on_each_pair's_order": {"agree": 6, "disagree": 0}, "mean_difference": 6.62, "mean_absolute_difference_as_percent_of_the_mean_size": 2.1, "mean_absolute_difference_in_changes_between_members_as_percent_of_their_mean_size": 14.6}, "CCSD(T) against ωB97M-V": {"on_each_member's_sign": {"agree": 4, "disagree": 0}, "on_each_pair's_order": {"agree": 6, "disagree": 0}, "mean_difference": 10.7, "mean_absolute_difference_as_percent_of_the_mean_size": 3.2, "mean_absolute_difference_in_changes_between_members_as_percent_of_their_mean_size": 19.5}}}, {"quantity": "the length of the bond that breaks, in Å", "methods_and_checks": ["Relaxed in PBE0-D3(BJ), in the DFT code. On 33 measured gas-phase bond lengths, PBE0-D3(BJ) is off by a mean of 0.009 Å (0.5%), and passes the marks that were set beforehand."], "members": [{"member": "Ti(NEt2)(OMe)3", "PBE0-D3(BJ)": 1.881}, {"member": "Zr(NEt2)(OMe)3", "PBE0-D3(BJ)": 2.046}, {"member": "Hf(NEt2)(OMe)3", "PBE0-D3(BJ)": 2.045}, {"member": "Si(NEt2)(OMe)3", "PBE0-D3(BJ)": 1.698}]}]}